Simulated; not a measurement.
{"formula": "CaCo4O8", "space_group": "C2/m", "property": "Bader charges", "method": {"name": "r²SCAN+U (U = 2.3 eV on Co), with Bader's analysis of the density", "program": "our DFT code", "known_error": "In our tests on over 100 crystals, our DFT code's and VASP's mean charges of an element differed by 0.01 e in the median, and by about 0.3 e at most, in perchlorates, where our DFT code's match a calculation with all the electrons."}, "notes": ["Sites are numbered by element in the order of the structure's list, and are given only where an element's atoms differ by 0.05 e or more.", "A Bader charge is not an oxidation state: in a salt it's usually smaller, and in an alloy it also counts how the atoms share the space.", "Our own script averages the atoms' charges, and gives any maximum of the density on a bond between two like atoms of a non-metal or metalloid to those atoms.", "The remaining notes are on the crystal's structure and ground state.", "In our tests on oxides, the gap in r²SCAN with a U missed measured ones by 0.5 eV on average, and was about as often too wide as too narrow.", "r²SCAN+U can choose the wrong magnetic order, or give one to a crystal that really has none.", "With a U, an order of the d orbitals can distort a crystal far more than it really does."], "values": {"mean_charges_e": {"Ca": 1.67, "Co": 1.59, "O": -1.0}, "charges_of_unlike_sites_e": {"Co1": 1.48, "Co2": 1.56, "Co3": 1.65, "O1": -0.92, "O2": -1.01, "O3": -1.04}, "mean_basin_volumes_Å3": {"Ca": 13.2, "Co": 6.9, "O": 13.3}}, "structure": {"cell": {"a": 9.686, "b": 5.616, "c": 6.324, "beta": 119.72}, "sites": [["Ca", "2a", 0, 0, 0], ["Co", "2c", 0, 0, 0.5], ["Co", "2d", 0, 0.5, 0.5], ["Co", "4f", 0.25, 0.25, 0.5], ["O", "4i", 0.2252, 0, 0.6719], ["O", "4i", 0.2728, 0, 0.3197], ["O", "8j", 0.0284, 0.2492, 0.3217]], "relaxed_in": "r²SCAN+U (U = 2.3 eV on Co)", "starting_structure": "a calculated one from the Materials Project"}, "ground_state": {"method": "r²SCAN+U", "program": "our DFT code", "energy_above_hull_meV_per_atom": 38, "magnetic_order": "antiferromagnetic"}, "notes_on_the_results": {"notes": ["The remaining notes are on the crystal's structure and ground state.", "The crystal's relaxation began in space group R-3m with 13 atoms in the primitive cell, and didn't keep that symmetry."]}, "run_times": {"this_property": ["Our DFT code, r²SCAN+U single point with Bader charges (13 atoms, 288 k-points, spin-polarised): 84 s on 16 vCPUs (AMD EPYC)."]}}